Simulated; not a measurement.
{"formula": "MnZn6Ga2", "space_group": "C2/m", "property": "orbital make-up of the electronic states", "method": {"name": "r²SCAN, with Löwdin's projections of the states", "program": "our DFT code", "known_error": "In our tests on 61 crystals, our DFT code and VASP agreed within 0.05 eV on a centre and 1 point on a share nine times in ten, but another choice of orbitals often changes a share by 10 to 60% of itself, and typically moves a centre by 0.1 eV, or by 0.3 for an early metal's d and 0.7 for a metal's p."}, "notes": ["Our DFT code projects the states on free atoms' orbitals, made orthogonal by Löwdin's method, and our own script averages over energy, so counts and shares are approximate.", "A shell's centre is the mean energy of the middle 80% of its filled states, over all its element's atoms, and its marks are the means around their 10% and 90% points. Its count includes its share of the bonds, so a formally empty shell has one too.", "In our tests against measurement (in arXiv:1505.05245 and arXiv:2007.11150), r²SCAN put the d states of Zn and Cd 1.6 to 3.2 eV too high.", "Energies are from the Fermi level, and states are counted down to −12 eV, or −17 for Zn 3d, Ga 4s and Ga 4p. A shell may have gaps between its marks, so its centre is a mean and needn't be a level. Weight in a distant band can pull a mark far out, and the centre too.", "Densities of states are of both spins, and are converged to about 5%, except beside narrow peaks and in dips. Those at the Fermi level are averaged over about 0.1 eV, so beside a steep edge they take in its tail.", "The remaining notes are on the crystal's structure and ground state.", "r²SCAN can give a metal moments that are too large, or that the real one lacks, and can choose the wrong order."], "caution": "Some of these results are doubtful; see the notes after them.", "structure": {"cell": {"a": 11.661, "b": 3.86, "c": 6.128, "beta": 107.87}, "sites": [["Mn", "2a", 0, 0, 0], ["Zn", "4i", 0.1133, 0, 0.6649], ["Zn", "4i", 0.2242, 0, 0.3351], ["Zn", "4i", 0.3289, 0, -0.0047], ["Ga", "4i", 0.4459, 0, 0.6746]], "relaxed_in": "r²SCAN", "starting_structure": "a calculated one from the Alexandria database"}, "values": {"filled_shells": {"Mn 3d": {"electrons_per_atom": 5.8, "centre_eV": -3.08, "lower_mark_eV": -4.6, "upper_mark_eV": -1.1}, "Zn 3d": {"electrons_per_atom": 10.0, "centre_eV": -8.02, "lower_mark_eV": -8.6, "upper_mark_eV": -7.5}, "Ga 4s": {"electrons_per_atom": 1.5, "centre_eV": -6.92, "lower_mark_eV": -10.5, "upper_mark_eV": -2.0}, "Ga 4p": {"electrons_per_atom": 3.2, "centre_eV": -4.21, "lower_mark_eV": -8.7, "upper_mark_eV": -1.0}}, "states_at_the_fermi_level_per_eV_per_atom": 0.26, "mean_states_per_eV_per_atom_in_ranges_from_the_fermi_level": {"−1.5 to 0 eV": 0.3, "−0.3 to 0 eV": 0.26, "0 to 0.3 eV": 0.29, "0 to 1.5 eV": 0.4}, "shares_at_the_fermi_level_percent": {"Ga 4p": 23, "Mn 3d": 20, "Ga 4s": 6, "Zn 3d": 2, "the rest": 49}, "states_at_the_fermi_level_per_eV_per_atom_of_its_element": {"Mn 3d": 0.49, "Zn 3d": 0.008, "Ga 4s": 0.066, "Ga 4p": 0.27}}, "ground_state": {"method": "r²SCAN", "program": "our DFT code", "energy_above_hull_meV_per_atom": 58, "magnetic_order": "antiferromagnetic"}, "notes_on_the_results": {"notes": ["Within 1.5 eV of the Fermi level the density of states, per eV and atom and averaged over about 0.1 eV, is highest (0.54) at +1.35 eV. Within 1.5 eV of the Fermi level it is lowest (0.25) at −0.15 eV.", "The rest of the states lies in shells that aren't named, such as most elements' outer s, or in no orbital, as between the atoms. At the Fermi level it is so large that the named shells are a poor description. Most metals' empty p shells aren't projected on, so their neighbours' counts and shares take in part of that weight.", "The remaining notes are on the crystal's structure and ground state.", "In its magnetic order, a distortion strains the crystal by up to 0.7%, which is averaged out in the structure that is given."]}, "run_times": {"this_property": ["Our DFT code, r²SCAN single point with density of states (18 atoms, 210 k-points, 1,188-point k-mesh for the density of states, spin-polarised): 2.7 min on 16 vCPUs (Intel Xeon)."]}}